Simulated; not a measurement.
{"formula": "Y4InSnN2", "space_group": "P-6m2", "property": "optical response and colour of a metal", "method": {"name": "r²SCAN", "program": "dft", "known_error": "In our tests on 21 metals, its reflectance near 633 nm missed the measured one by 4 percentage points in the median, but by 19 to 28 in copper, TiN and AuAl₂, and in an earlier test by 38 in VN."}, "notes": ["The spectrum is that of independent particles, without local fields or spin–orbit coupling. The free electrons' damping isn't calculated, but taken as 0.1 eV. The transitions between bands are smeared by 0.1 eV, and their lifetimes, which would smooth peaks and dips, are left out.", "A reflectance is a flat surface's at normal incidence, and the colour is that of its mirror reflection in daylight. They and ε are means over polarisations. The film is free-standing and has that mean ε, and the sunlight is AM1.5G. The sphere is far smaller than the wavelength, and a value for a range is a mean over photon energy.", "The lowest plasmon is taken as the first energy at which ε₁ rises through zero with an ε₂ under 2, or under 5 if that zero is sharp. The strongest peak of energy loss can lie far higher. Over 8 eV ε₁ often grazes zero, so the plasmon can be many eV wide, and another zero could have counted. Its energy hasn't been tested against measurement."], "values": {"unscreened_plasma_energy_of_free_electrons_eV": 3.76, "least_unscreened_plasma_energy_over_polarisations_eV": 1.16, "polarisation_of_plasmon_and_onset": "across c", "lowest_plasmon_eV": 12.6, "interband_onset_eV": null, "reflectance_percent": {"450 nm": 45, "550 nm": 51, "633 nm": 52, "650 nm": 53}, "permittivity_at_633_nm": {"ε1": 0.0, "ε2": 11}, "interband_ε2": {"0.5 eV": 27, "0.75 eV": 23, "1 eV": 33, "1.25 eV": 26, "1.5 eV": 16, "2 eV": 11, "3 eV": 7.9, "5 eV": 6.6}, "colour_CIELAB": {"L*": 77, "a*": -2, "b*": 6, "C*": 6}, "sunlight_absorbed_by_an_opaque_piece_percent": 46, "daylight_through_a_10_nm_film_percent": 37, "width_of_hyperbolic_range_eV": 0.0, "absorption_of_a_small_sphere_in_water_um2_per_um3": {"400 to 700 nm": 25, "700 to 1350 nm": 5.1}, "mean_interband_ε2_from_800_to_2500_nm": 26}, "structure": {"cell": {"a": 3.539, "c": 15.494}, "sites": [["Y", "2g", 0, 0, 0.3379], ["Y", "2h", "1/3", "2/3", 0.1672], ["In", "1a", 0, 0, 0], ["Sn", "1d", "1/3", "2/3", 0.5], ["N", "2i", "2/3", "1/3", 0.2535]], "relaxed_in": "r²SCAN", "starting_structure": "a calculated one from the Open Quantum Materials Database"}, "ground_state": {"method": "r²SCAN", "program": "dft", "energy_above_hull_meV_per_atom": 118, "magnetic_order": "none"}, "notes_on_the_results": {"notes": ["The free electrons' plasma energy is 3.76 eV (4.5 across c and 1.2 along c). The plasmon is given for light polarised across c, where the crystal conducts best. That polarisation's ε₁ first rises through zero at 0.80 eV, but with an ε₂ of 30 that is too damped to count as a plasmon. The lowest zero that is sharp, or has little loss, is the plasmon at 12.60 eV.", "Up to 8 eV, the mean ε₂ of the transitions between bands has local peaks of 39 at 1.1 eV and 7.3 at 4.7 eV. For light polarised across c, the ε₂ of the transitions between bands is already over 1 at 0.3 eV, the lowest energy that is looked at, so no onset is given. A clear window, in which it stays under 1 just above the plasmon, is looked for only where the plasmon lies under 5 eV.", "At 633 nm, by axis, ε is −6.1 + 11i across c and 12 + 11i along c. Depending on the polarisation, it reflects 58% across c and 39% along c, a contrast of 19 points.", "The absorption of a small sphere of it in water has no strong, clear peak between 0.5 and 5 eV, but rises to 56 μm² per μm³ by 5 eV. The sphere's plasmon needs ε₁ near −3.5 and a small ε₂.", "From 1.08 eV to 3.39 eV, ε₁ is negative for one polarisation and positive for another, and that is the widest of several such stretches. But to count as hyperbolic it has to be larger in size than ε₂ in both, and no such range is 0.05 eV wide. Within that stretch it comes nearest at 1.60 eV, where ε is −14 + 15i across c and 11 + 8.3i along c."]}, "run_times": {"this_property": ["r²SCAN single point with independent-particle optics (8 atoms, 432 k-points, 111 bands, k·p interpolation between the k-points): 50 s on 4 vCPUs (AMD EPYC)."]}}